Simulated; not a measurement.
{"formula": "NaSbCl2F4", "space_group": "P4_2/m", "property": "refractive index and optical absorption", "method": {"name": "r²SCAN by independent particles, moved to HSE06's gap, without excitons, local fields, phonons or spin–orbit coupling", "program": "dft", "known_error": "In our tests on 54 crystals with direct gaps over 1.2 eV, it missed the refractive index measured below the gap by 3% on average, while Abbe numbers were about a quarter too high, and absorption near the edge was often only half the measured."}, "notes": ["If p, d or f levels of Sb form a band edge, spin–orbit coupling mixes them, which can brighten a weak or forbidden transition, though not one that parity forbids, and can shrink the spread between polarisations.", "The onsets rest on HSE06's gap, which is too narrow in such halides, and leave out excitons, which lower a real edge and so take back part of that error. In our tests on five, that gap lay from 1.5 eV under the measured edge of absorption to 0.3 above it.", "The remaining notes are on the crystal's structure and ground state.", "The gap of a halide in r²SCAN is typically 25 to 35% too narrow, by our tests."], "values": {"refractive_index_at_long_wavelengths": 1.52, "electronic_permittivity": 2.32, "refractive_index_at_589_nm": 1.54, "refractive_index_at_589_nm_by_polarisation": {"across c": 1.56, "along c": 1.49}, "birefringence_at_long_wavelengths": 0.07, "birefringence_at_589_nm": 0.076, "abbe_number": 49, "onset_of_direct_absorption_at_1_per_μm_eV": 5.45, "onset_above_band_gap_eV": 0.36, "onset_of_direct_absorption_at_10_per_μm_eV": 6.59, "direct_absorption_at_589_nm_per_μm": 0, "efficiency_of_an_ideal_solar_cell_0.5_μm_thick_by_direct_absorption_percent": 0.0}, "structure": {"cell": {"a": 5.763, "c": 9.646}, "sites": [["Na", "2e", 0, 0, 0.25], ["Sb", "2c", 0, 0.5, 0], ["Cl", "4j", 0.3011, 0.2312, 0], ["F", "8k", 0.149, 0.6813, 0.1412]], "relaxed_in": "r²SCAN", "starting_structure": "a calculated one, made by putting other elements into a structure from the Materials Project or the Crystallography Open Database and relaxing it with the learned potential PET-OMat"}, "ground_state": {"method": "r²SCAN", "program": "dft", "energy_above_hull_meV_per_atom": 14, "magnetic_order": "none"}, "notes_on_the_results": {"notes": ["Every transition is moved up by 0.96 eV, which makes the least direct gap 5.27 eV, as in HSE06. The band gap in HSE06 is 5.09 eV, and without phonons nothing is absorbed between the two.", "The transition across r²SCAN's least direct gap, at Γ, is weak: its Kane energy 2|p|²/m is 0.23 eV, as a mean over polarisations (0.35 across c and 0.00 along c). That is summed over the 4 transitions within about 0.03 eV of the lowest. The first transition at that point whose mean Kane energy is 1 eV or more lies 1.18 eV higher.", "Some polarisation reaches 1 per μm at 5.36 eV, and at 5.58 eV all of them do, a spread of 0.22 eV. By axis, it is first reached at 5.36 eV across c and 5.58 eV along c.", "Up to 12 eV, the mean ε₂, smoothed by 0.1 eV, has 5 peaks, of which the lowest in energy and the most prominent are 0.27 at 5.9 eV, 1.9 at 7.1 eV, 4.8 at 10.6 eV and 2.9 at 11.4 eV."]}, "run_times": {"this_property": ["HSE06 single point with band energies (16 atoms, 18 k-points, bands at 4 k-points): 13 s on 16 vCPUs (AMD EPYC).", "r²SCAN single point with independent-particle optics (16 atoms, 75 k-points, 128 bands, k·p interpolation between the k-points): 46 s on 4 vCPUs (Intel Xeon).", "r²SCAN single point with independent-particle optics (16 atoms, 75 k-points, 1 k-point for the optics, 33 empty bands): 18 s on 4 vCPUs (Intel Xeon).", "Together these used 7.7 vCPU-minutes."]}}